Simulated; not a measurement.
{"formula": "Sr4Au3In", "space_group": "Pmm2", "property": "plasma frequency and Fermi velocity", "method": {"name": "r²SCAN", "program": "The DFT code and BoltzTraP2 26.3.1", "known_error": "In our tests on 28 metals, its plasma frequencies missed the measured ones by 13% in the median and were mostly too high, most of all in the magnets Fe and FeSn, at 1.7 and 2.6 times the measured."}, "notes": ["BoltzTraP2 interpolated the bands from 392 irreducible k-points. The sums over the Fermi surface are at 300 K, without spin–orbit coupling. The plasma frequency is Drude's, unscreened. All electrons are taken to have one mean free path λ, which isn't calculated. Correlations that make electrons heavier are left out."], "values": {"plasma_frequency_eV": 3.2, "rms_fermi_velocity_1e5_m_per_s": 4.43, "resistivity_times_mean_free_path_1e-16_ohm_m2": 24.6, "lowest_plasma_frequency_eV": 2.41, "highest_plasma_frequency_eV": 3.85, "resistivity_times_mean_free_path_along_best_axis_1e-16_ohm_m2": 18.8, "resistivity_times_mean_free_path_along_worst_axis_1e-16_ohm_m2": 40.8}, "structure": {"cell": {"a": 4.324, "b": 4.835, "c": 11.839}, "sites": [["Sr", "1a", 0, 0, 0], ["Sr", "1b", 0, 0.5, 0.2935], ["Sr", "1c", 0.5, 0, 0.5056], ["Sr", "1d", 0.5, 0.5, 0.7747], ["Au", "1a", 0, 0, 0.7164], ["Au", "1b", 0, 0.5, 0.5677], ["Au", "1c", 0.5, 0, 0.2164], ["In", "1d", 0.5, 0.5, 0.0753]], "relaxed_in": "r²SCAN", "starting_structure": "a calculated one from the Alexandria database"}, "ground_state": {"method": "r²SCAN", "program": "dft", "energy_above_hull_meV_per_atom": 41, "magnetic_order": "none"}, "notes_on_the_results": {"notes": ["The plasma frequency is 3.85 eV along b, 3.18 along a and 2.41 along c, with a root mean square of 3.20. On their own k-mesh, these sums have 0.62 states per eV and atom at the Fermi level.", "The resistivity times λ is 18.8 × 10⁻¹⁶ Ω m² along b, 22.5 along a and 40.8 along c, with a harmonic mean of 24.6."]}, "run_times": {"this_property": ["r²SCAN single point with band energies (8 atoms, 192 k-points, bands at 64 k-points): 30 s on 4 vCPUs (AMD EPYC).", "r²SCAN single point with band energies, 4 runs (8 atoms, 192 k-points): from 15 s (bands at 150 k-points) to 28 s (bands at 320 k-points) on 16 vCPUs (AMD EPYC), summing to 86 s.", "BoltzTraP2, band interpolation and Boltzmann transport, 3 runs (8 atoms, 7 bands): from 4 s (64 irreducible k-points) to 5 s (392 irreducible k-points) on 4 vCPUs (AMD EPYC), summing to 13 s.", "Together these used 26 vCPU-minutes."]}}